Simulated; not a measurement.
{"formula": "BaSr(O2)2", "space_group": "C2/m", "property": "Seebeck coefficient against doping and temperature", "of": {"carriers": "holes"}, "method": {"name": "Boltzmann equation at a constant relaxation time, on r²SCAN's bands with spin–orbit coupling", "program": "The DFT code and BoltzTraP2 26.3.1"}, "notes": ["BoltzTraP2 interpolated the bands from 645 k-points that symmetry leaves distinct, and misses further points near the edges by about 3 meV.", "Each mass is that of one parabolic band with as many holes and the same conductivity or Seebeck coefficient.", "While one sign of carrier conducts, the coefficient depends on how the relaxation time changes with energy, and not on its length. The second set of values has scattering in proportion to the density of states, which in doped crystals missed measurements by more, nearly always falling short, and sometimes had the wrong sign.", "Doping only moves the Fermi level in the static crystal's bands, which is crude at 10²¹ per cm³. Phonon drag and polarons are left out, and whether the crystal can be so doped or so heated isn't calculated.", "The remaining notes are on the crystal's structure and ground state.", "The gap in r²SCAN is typically 20 to 30% too narrow, by our tests."], "caution": "Some of these results are doubtful; see the notes after them.", "structure": {"cell": {"a": 6.689, "b": 5.196, "c": 5.378, "beta": 91.02}, "sites": [["Ba", "2a", 0, 0, 0], ["Sr", "2d", 0, 0.5, 0.5], ["O", "4i", 0.1111, 0, 0.4974], ["O", "4i", 0.3957, 0, 0.044]], "relaxed_in": "r²SCAN", "starting_structure": "a calculated one from the Open Quantum Materials Database"}, "values": {"net_doping_per_cm3": [1e+18, 1e+19, 1e+20, 1e+21], "seebeck_coefficient_microvolt_per_K": {"300 K": [715, 516, 319, 134], "600 K": [820, 622, 424, 237], "900 K": [888, 690, 492, 299]}, "seebeck_coefficient_with_scattering_by_density_of_states_microvolt_per_K": {"300 K": [685, 486, 288, 89], "600 K": [752, 554, 356, 162], "900 K": [815, 617, 419, 227]}, "seebeck_coefficient_by_axis_microvolt_per_K": {"best conducting": {"300 K": [705, 507, 309, 119], "600 K": [800, 602, 404, 218], "900 K": [869, 671, 473, 282]}, "second": {"300 K": [728, 530, 332, 141], "600 K": [822, 624, 426, 237], "900 K": [899, 700, 503, 311]}, "third": {"300 K": [864, 667, 475, 305], "600 K": [936, 737, 538, 330], "900 K": [945, 747, 548, 347]}}, "conductivity_over_relaxation_time_1e18_per_ohm_m_s": {"300 K": [0.0096, 0.096, 0.95, 8.7], "600 K": [0.0079, 0.079, 0.78, 7.5], "900 K": [0.0068, 0.068, 0.68, 6.6]}, "conductivity_over_relaxation_time_by_axis_1e18_per_ohm_m_s": {"best conducting": {"300 K": [0.023, 0.23, 2.2, 20], "600 K": [0.016, 0.16, 1.6, 15], "900 K": [0.013, 0.13, 1.3, 12]}, "second": {"300 K": [0.0052, 0.052, 0.52, 5.2], "600 K": [0.0045, 0.045, 0.45, 4.3], "900 K": [0.004, 0.04, 0.4, 3.9]}, "third": {"300 K": [0.00098, 0.0098, 0.1, 1.5], "600 K": [0.0028, 0.028, 0.28, 3.2], "900 K": [0.0036, 0.036, 0.36, 3.7]}}, "fermi_level_below_the_valence_band_top_eV": {"300 K": [-0.16, -0.1, -0.04, 0.04], "600 K": [-0.37, -0.25, -0.13, 0.0], "900 K": [-0.61, -0.43, -0.25, -0.07]}, "conductivity_mass_in_electron_masses": {"300 K": [2.9, 2.9, 3.0, 3.2], "600 K": [3.6, 3.6, 3.6, 3.8], "900 K": [4.1, 4.1, 4.1, 4.3]}, "seebeck_mass_in_electron_masses": {"300 K": [5.5, 5.5, 5.5, 5.2], "600 K": [6.3, 6.3, 6.3, 6.6], "900 K": [7.1, 7.1, 7.1, 7.3]}, "highest_power_factor_over_relaxation_time_1e10_W_per_m_K2_s": {"300 K": 16, "600 K": 42, "900 K": 59}, "doping_at_that_power_factor_per_cm3": {"300 K": 7e+20, "600 K": 1e+21, "900 K": 1e+21}, "seebeck_coefficient_at_that_power_factor_microvolt_per_K": {"300 K": 161, "600 K": 237, "900 K": 299}, "gap_of_these_bands_eV": 3.5}, "ground_state": {"method": "r²SCAN", "program": "dft", "energy_above_hull_meV_per_atom": 37, "magnetic_order": "none"}, "notes_on_the_results": {"notes": ["The bands have a gap of 3.50 eV, against a gap of 3.50 eV without spin–orbit coupling.", "Within 0.3 eV of their top, the valence bands have maxima at the zone-boundary point k = (1, 0, −0.5) (one valley), at a point near k = (0.87, 0, −0.19) (2 valleys, 0.11 eV lower), at a point near k = (0, 0.73, 0.5) (2 valleys, 0.19 eV lower) and at a point near k = (0.01, 0.74, −0.26) (4 valleys, 0.25 eV lower). Here k is in the reciprocal axes of the conventional cell. Valleys with a barrier of under 15 meV between them count as one.", "The values without an axis are for grains of all orientations side by side. In so low a symmetry the axes are the conductivity's principal ones, which are found anew at each doping and temperature. It can conduct under 5% as well along the third as it does at best, so the coefficient there is of little use.", "The highest power factor is sought among the dopings of 10¹⁷ to 10²¹ per cm³ that give the coefficient the carriers' own sign, and leave the Fermi level within 0.5 eV of the gap. At 600 and 900 K it is still rising at one of those limits."], "on_the_method": {"known_error": "In our only tests with gaps over 1 eV in r²SCAN, on three oxides and TiCoSb, whose gaps reach 2.2 eV, it fell short of all 14 measured coefficients, typically by a third."}}, "run_times": {"this_property": ["r²SCAN+SOC single point with band energies, 3 runs (6 atoms, 108 k-points): from 10 s (bands at 116 k-points) to 19 s (bands at 270 k-points) on 16 vCPUs (AMD EPYC), summing to 47 s.", "BoltzTraP2, band interpolation and Boltzmann transport (6 atoms, 7 bands, 645 irreducible k-points): 10 s on 4 vCPUs (Intel Xeon).", "BoltzTraP2, band interpolation and search for valleys (6 atoms, 7 bands, 645 irreducible k-points): 7 s on 4 vCPUs (Intel Xeon).", "Together these used 14 vCPU-minutes."]}}